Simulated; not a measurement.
{"formula": "Na5Fe3F14", "space_group": "P2_1/c", "property": "magnetic ordering temperature, exchange couplings and magnons", "method": {"name": "r²SCAN+U (U = 2.5 eV on Fe) fit to collinear orders' energies, with a classical Monte Carlo", "program": "The DFT code and UppASD 6.0.2", "known_error": "On oxides and fluorides with a U it was mostly too low, and came within a quarter of the measured ordering temperature for 7 of 9 in our first test but only 1 of 11 in a second, where it gave 0.1 to 2 times the measured one, and it was far too high for a ferromagnetic iodide."}, "notes": ["These values belong to the calculated collinear order, which may well not be the real one, and another order would have others.", "The couplings are from the energies of collinear orders, with the relaxed crystal held. 12 runs were made, in cells of up to 88 atoms. The k-meshes have 12 to 18 points.", "In a ferrimagnet the Curie–Weiss temperature describes only the susceptibility far above the transition, and says little about the transition itself.", "The Curie–Weiss temperature is much rougher than an ordering temperature, and can have the wrong sign where couplings compete.", "A coupling's neighbours are the number of such pairs that an atom of its first site has, on average.", "With the same couplings, quantum spins S would have mean-field and Curie–Weiss temperatures (S + 1)/S times as large as these classical ones.", "With a U the couplings and magnons may still be too strong. Classical spins order too low, which can hide that in the temperature.", "An element's sites are numbered as they come in the structure.", "The remaining notes are on the crystal's structure and ground state.", "In our tests on five chlorides and bromides, the gap in r²SCAN with a U was up to 1.5 eV too narrow. We have tested no fluoride, whose gap may be several eV too narrow.", "r²SCAN+U can choose the wrong magnetic order, or give one to a crystal that really has none."], "caution": "Some of these results are doubtful; see the notes after them.", "values": {"curie_temperature_K": 87, "mean_field_temperature_K": 207, "curie_weiss_temperature_K": -195, "model_keeps_the_order": true, "magnon_bandwidth_meV": 30, "spin_wave_stiffness_meV_Å2": 75, "exchange_stiffness_pJ_per_m": 0.54, "mean_spins_with_what_they_induce_μB": {"Fe1": 5.0, "Fe2": 5.0, "Fe3": 5.0}, "chief_couplings": [{"pair": "Fe1–Fe3", "distance_Å": 3.65, "neighbours": 2, "spins": "opposed", "J_meV": -15.8}, {"pair": "Fe1–Fe3", "distance_Å": 6.31, "neighbours": 2, "spins": "opposed", "J_meV": -0.14}, {"pair": "Fe2–Fe3", "distance_Å": 3.69, "neighbours": 2, "spins": "opposed", "J_meV": -21.3}, {"pair": "Fe2–Fe3", "distance_Å": 6.33, "neighbours": 2, "spins": "opposed", "J_meV": -0.37}, {"pair": "Fe1–Fe2", "distance_Å": 5.19, "neighbours": 2, "spins": "parallel", "J_meV": -0.17}]}, "measured": ["Measured on Na5Fe3F14 (α): Curie temperature 76 K (single crystal).", "Measured on Na5Fe3F14 (chiolite type): Curie temperature 90 K.", "Measured on Na5Fe3F14 (chiolite type): Curie-Weiss temperature -95 K.", "Measured on Na5Fe3F14 (γ, P42212): Curie-Weiss temperature -95 K (powder)."], "structure": {"cell": {"a": 7.385, "b": 7.293, "c": 12.623, "beta": 124.91}, "sites": [["Na", "2a", 0, 0, 0], ["Na", "4e", 0.0086, 0.2403, 0.735], ["Na", "4e", 0.4942, 0.6913, 0.2517], ["Fe", "2b", 0.5, 0, 0], ["Fe", "2c", 0, 0, 0.5], ["Fe", "2d", 0.5, 0, 0.5], ["F", "4e", 0.1145, 0.6557, 0.1479], ["F", "4e", 0.1455, 0.2138, 0.6063], ["F", "4e", 0.1811, 0.005, 0.8832], ["F", "4e", 0.2525, 0.5789, 0.0007], ["F", "4e", 0.3052, 0.0601, 0.3224], ["F", "4e", 0.4556, 0.5688, 0.6308], ["F", "4e", 0.4927, 0.2524, 0.0551]], "relaxed_in": "r²SCAN+U (U = 2.5 eV on Fe)", "starting_structure": "a measured one from the Crystallography Open Database"}, "ground_state": {"method": "r²SCAN+U", "program": "dft", "energy_above_hull_meV_per_atom": 9, "magnetic_order": "ferrimagnetic", "kind_of_order_is_decided_in_this_method": false}, "notes_on_the_results": {"notes": ["They are fitted to E = −Σ J e·e over pairs of unit vectors, so a positive J favours parallel spins. There are 7 couplings, out to 6.3 Å, which take in those of longer bonds. Of the couplings, 2 are too small to tell from none, and taken as none. The fit has no separate term for one bond within that reach, at 6.33 Å, so its coupling is either missing or taken in by others. The fit misses the energies by 0.11 meV per spin, where those energies span 50 meV per spin.", "All of one atom's couplings add up to: Fe1 +31.4, Fe2 +43.0, Fe3 +75.1 meV. In such a sum each counts as positive where it favours this order. In the model, parallel spins lie 50 meV per spin above this order, with the structure held.", "In the model this order is stable against every small turn, so no spiral, canting or other order lies lower.", "The magnons are from linear spin-wave theory without anisotropy. Their stiffness is the geometric mean of three principal values that run from 11 to 230 meV Å².", "The remaining notes are on the crystal's structure and ground state.", "The magnetic order is undecided, since the lowest states are too close to rank with confidence."]}, "run_times": {"this_property": ["r²SCAN+U single point, 12 runs (spin-polarised): from 8 s (44 atoms, 18 k-points) to 33 s (88 atoms, 12 k-points) on 16 vCPUs (AMD EPYC), summing to 4.0 min.", "UppASD, classical Heisenberg Monte Carlo temperature scan with the model's ground state and spin waves (6 spins and 20 couplings per cell, supercells of some thousands of spins): 42 s on 16 vCPUs (AMD EPYC).", "Together these used 75 vCPU-minutes."]}}